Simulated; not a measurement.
{"formula": "V12CuGa3", "space_group": "Pmmm", "property": "electric field gradients and quadrupole couplings", "method": {"name": "r²SCAN", "program": "dft", "known_error": "In our tests on 74 crystals, none a known magnet or with a U, 83 quadrupole couplings lay typically 10% from the measured ones, but small ones can be far off, and in four salts with nearly degenerate d orbitals Fe's Mössbauer splittings were mostly 1.6 to 3 times too large."}, "notes": ["The gradients are for atoms at rest. Vzz is the tensor's principal value of largest size. A coupling is the size of eQVzz/h, for the isotope's tabulated quadrupole moment Q (Stone, IAEA, INDC(NDS)-0833, 2021). A site's number counts its element's sites in the structure's order.", "The remaining notes are on the crystal's structure and ground state.", "r²SCAN can give a metal moments that are too large, or that the real one lacks, and can choose the wrong order."], "caution": "Some of these results are doubtful; see the notes after them.", "structure": {"cell": {"a": 4.772, "b": 4.777, "c": 9.574}, "sites": [["V", "2m", 0, 0.2537, 0], ["V", "2n", 0, 0.2486, 0.5], ["V", "2s", 0.5, 0, 0.1209], ["V", "2s", 0.5, 0, 0.3721], ["V", "4x", 0.2517, 0.5, 0.2472], ["Cu", "1f", 0.5, 0.5, 0], ["Ga", "1h", 0.5, 0.5, 0.5], ["Ga", "2q", 0, 0, 0.25]], "relaxed_in": "r²SCAN", "starting_structure": "a calculated one from the Alexandria database"}, "values": {"sites": {"V1": {"Vzz_1e21_V_per_m2": 1.78, "asymmetry": 0.76, "isotope": "51V", "quadrupole_coupling_size_MHz": 2.23, "highest_NQR_line_MHz": 0.449}, "V2": {"Vzz_1e21_V_per_m2": 1.74, "asymmetry": 0.5, "isotope": "51V", "quadrupole_coupling_size_MHz": 2.18, "highest_NQR_line_MHz": 0.456}, "V3": {"Vzz_1e21_V_per_m2": 2.39, "asymmetry": 0.51, "isotope": "51V", "quadrupole_coupling_size_MHz": 3.01, "highest_NQR_line_MHz": 0.627}, "V4": {"Vzz_1e21_V_per_m2": 0.68, "asymmetry": 0.82, "isotope": "51V", "quadrupole_coupling_size_MHz": 0.857, "highest_NQR_line_MHz": 0.17}, "V5": {"Vzz_1e21_V_per_m2": 1.78, "asymmetry": 0.33, "isotope": "51V", "quadrupole_coupling_size_MHz": 2.24, "highest_NQR_line_MHz": 0.474}, "Cu": {"Vzz_1e21_V_per_m2": 1.14, "asymmetry": 0.8, "Vzz_axis": "at 28° to its shortest bond (to V)", "isotope": "63Cu", "quadrupole_coupling_size_MHz": 6.04, "highest_NQR_line_MHz": 3.33}, "Ga1": {"Vzz_1e21_V_per_m2": 1.11, "asymmetry": 0.49, "isotope": "69Ga", "quadrupole_coupling_size_MHz": 4.58, "highest_NQR_line_MHz": 2.38}, "Ga2": {"Vzz_1e21_V_per_m2": -0.61, "asymmetry": 0.48, "isotope": "69Ga", "quadrupole_coupling_size_MHz": 2.51, "highest_NQR_line_MHz": 1.3}}}, "ground_state": {"method": "r²SCAN", "program": "dft", "energy_above_hull_meV_per_atom": 36, "magnetic_order": "antiferromagnetic"}, "notes_on_the_results": {"notes": ["By Löwdin's projections, Cu's d orbitals hold 9.58 electrons, and dxy + dx²−y² − (dxz + dyz)/2 − dz² is +0.01, with z along the axis of Vzz. These counts move charge from anions to cations, so they compare only between sites with like neighbours, and to about 0.03 electron. A positive imbalance makes Vzz more positive, but uneven p orbitals, which aren't counted, often outweigh it.", "At V1, V2, V3, V4, V5, Ga1 and Ga2, a coarser mesh of k-points may change the gradient by up to a quarter, or by 0.04 × 10²¹ V/m² where it is small.", "The gradients are those of the magnetic state, whose order, uneven filling of the orbitals or slight distortion can give a site a gradient or an asymmetry that the structure's symmetry forbids. Where it makes a site's atoms differ, the largest is given. Vzz runs from +1.50 to +1.78 at V5. An NQR line leaves out the hyperfine field of that order, which would split it.", "Where the asymmetry is near 1, Vzz's sign and axis say little.", "The remaining notes are on the crystal's structure and ground state.", "In its magnetic order, a distortion shifts atoms by up to 0.07 Å, which is averaged out in the structure that is given."]}, "run_times": {"this_property": ["r²SCAN single point with electric field gradients, 2 runs (16 atoms, spin-polarised): 6.8 min (448 k-points) and 14 min (900 k-points) on 16 vCPUs (AMD EPYC).", "r²SCAN single point (16 atoms, 448 k-points, spin-polarised): 9.6 min on 16 vCPUs (AMD EPYC).", "Together these used 8.1 vCPU-hours."]}}